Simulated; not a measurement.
{"formula": "ScWN3", "space_group": "P2_1/m", "property": "quasiparticle band gap", "method": {"name": "G₀W₀ from r²SCAN, without phonons or spin–orbit coupling, but for the values that name the coupling", "program": "dft", "known_error": "In our tests on nine chalcogenides, nitrides and silicides of early transition metals, G₀W₀ from r²SCAN missed the measured gap by 0.15 eV on average, and was usually too wide."}, "notes": ["For the gap with spin–orbit coupling, each band edge is moved as the coupling moves it in r²SCAN.", "The DFT code gives the quasiparticle levels, and our own scripts extrapolate them in plane waves and k-points and interpolate them onto a denser mesh of k-points.", "Coordinates of k are in the reciprocal axes of the conventional cell."], "caution": "Some of these results are doubtful; see the notes after them.", "structure": {"cell": {"a": 5.319, "b": 3.466, "c": 7.907, "beta": 107.91}, "sites": [["Sc", "2e", 0.0291, 0.25, 0.3276], ["W", "2e", 0.4823, 0.25, 0.8165], ["N", "2e", 0.2062, 0.25, 0.606], ["N", "2e", 0.6291, 0.25, 0.1129], ["N", "2e", 0.783, 0.25, 0.759]], "relaxed_in": "r²SCAN", "starting_structure": "a calculated one from the Open Quantum Materials Database"}, "values": {"band_gap_eV": 2.66, "gap_type": "indirect", "valence_top_at": "zone-boundary point k = (0.5, 0, −0.5)", "conduction_bottom_at": "Γ", "least_direct_gap_eV": 2.85, "least_direct_gap_at": "Γ", "numerical_error_eV": 0.06, "quasiparticle_weight_at_valence_top": 0.75, "quasiparticle_weight_at_conduction_bottom": 0.77, "gap_between_the_same_states_in_r²SCAN_eV": 1.87, "gap_between_the_same_states_with_bare_exchange_eV": 9.7, "band_gap_with_spin_orbit_eV": 2.67, "least_direct_gap_with_spin_orbit_eV": 2.85}, "ground_state": {"method": "r²SCAN", "program": "dft", "energy_above_hull_meV_per_atom": 4, "band_gap_eV": 1.84, "band_gap_with_spin_orbit_eV": 1.85, "magnetic_order": "none"}, "notes_on_the_results": {"notes": ["In r²SCAN the valence-band top is at a point near k = (0.48, 0.15, −0.08), where G₀W₀'s band is too near its own top to tell which is higher.", "On 64 k-points, with the screening and the empty bands cut off at 100 eV, G₀W₀'s gap is an unconverged 2.58 eV. Extrapolating the mesh, from 32 and 64 points, changes that by −0.01 eV. Extrapolating the basis, by runs with harder PAW files and cutoffs of up to 260 eV on a coarser mesh, and by a remainder that is fitted to higher cutoffs in small cells, changes it by +0.10 eV. The numerical error is about ±0.06 eV, mostly from the basis.", "Spin–orbit coupling changes r²SCAN's gap by under 0.02 eV."]}, "run_times": {"this_property": ["G₀W₀@r²SCAN quasiparticle energies with their ground state, 5 runs (10 atoms): from 8 s (6 k-points, 355 bands, 100 eV screening cutoff) to 50 s (6 k-points, 1,375 bands, 260 eV screening cutoff) on 4 vCPUs (AMD EPYC), summing to 2.1 min.", "G₀W₀@r²SCAN quasiparticle energies with their ground state (10 atoms, 64 k-points, 355 bands, 100 eV screening cutoff): 20 s on 16 vCPUs (AMD EPYC).", "r²SCAN single point with band energies, 2 runs (10 atoms, 72 k-points): 8 s (bands at 24 k-points) and 8 s (bands at 2 k-points) on 4 vCPUs (AMD EPYC).", "r²SCAN+SOC single point with band energies (10 atoms, 72 k-points, with a search for the band edges over many further k-points): 10 s on 16 vCPUs (AMD EPYC).", "Together these used 17 vCPU-minutes."]}}